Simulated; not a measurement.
{"formula": "Ca3Al2P4", "space_group": "C2/c", "property": "band gap", "method": {"name": "HSE06, without phonons or spin–orbit coupling, but for the values that name the coupling", "program": "dft", "known_error": "In our tests on 150 semiconductors to which it gave 1 to 4 eV, HSE06 missed the measured gap by 0.3 eV on average, and was up to about 1 eV too narrow in ionic ones."}, "values": {"band_gap_eV": 1.93, "gap_type": "direct", "valence_top_at": "Γ", "conduction_bottom_at": "Γ", "least_direct_gap_eV": 1.93, "band_gap_with_spin_orbit_eV": 1.93}, "structure": {"cell": {"a": 12.635, "b": 9.821, "c": 6.46, "beta": 90.41}, "sites": [["Ca", "4e", 0, 0.0986, 0.25], ["Ca", "8f", 0.1206, 0.3709, 0.972], ["Al", "8f", 0.2036, 0.124, 0.5891], ["P", "8f", 0.1137, 0.3282, 0.4763], ["P", "8f", 0.1558, 0.0859, 0.936]], "relaxed_in": "r²SCAN", "starting_structure": "a calculated one from the Materials Project"}, "ground_state": {"method": "r²SCAN", "program": "dft", "energy_above_hull_meV_per_atom": 0, "band_gap_eV": 1.55, "magnetic_order": "none"}, "notes_on_the_results": {"notes": ["Spin–orbit coupling doesn't change the gap in r²SCAN on this structure, and so is taken not to change HSE06's."]}, "run_times": {"this_property": ["HSE06 single point with band energies (18 atoms, 36 k-points, bands at 1 k-point): 87 s on 16 vCPUs (AMD EPYC).", "r²SCAN+SOC single point with band energies (18 atoms, 24 k-points, with a search for the band edges): 2.0 min on 16 vCPUs (AMD EPYC).", "Together these used 55 vCPU-minutes.", "Of these, the runs added for a study of the band edges with spin–orbit coupling used 32 vCPU-minutes."]}}